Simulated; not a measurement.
{"formula": "Hf2Cr3Fe", "space_group": "C2/m", "property": "electric field gradients and quadrupole couplings", "method": {"name": "r²SCAN", "program": "dft", "known_error": "In our tests on 74 crystals, none a known magnet or with a U, 83 quadrupole couplings lay typically 10% from the measured ones, but small ones can be far off, and in four salts with nearly degenerate d orbitals Fe's Mössbauer splittings were mostly 1.6 to 3 times too large."}, "notes": ["The gradients are for atoms at rest. Vzz is the tensor's principal value of largest size. A coupling is the size of eQVzz/h, for the isotope's tabulated quadrupole moment Q (Stone, IAEA, INDC(NDS)-0833, 2021). A site's number counts its element's sites in the structure's order.", "Spin–orbit coupling is left out, which can move the gradients at and beside Hf. In our tests it moved some heavy elements' by next to nothing, and Bi's in Bi₂Se₃ by over half.", "The gradients are those of the magnetic state, whose order, uneven filling of the orbitals or slight distortion can give a site a gradient or an asymmetry that the structure's symmetry forbids. Where it makes a site's atoms differ, the largest is given. An NQR line leaves out the hyperfine field of that order, which would split it.", "The remaining notes are on the crystal's structure and ground state.", "r²SCAN puts the magnetic metals Cr, Fe and Co too low in energy beside many of their compounds, so one that has been made can seem unstable, most of all where that element is among its competing phases.", "r²SCAN can give a metal moments that are too large, or that the real one lacks, and can choose the wrong order."], "caution": "Some of these results are doubtful; see the notes after them.", "structure": {"cell": {"a": 8.434, "b": 5.147, "c": 4.968, "beta": 122.53}, "sites": [["Hf", "4i", 0.3746, 0, 0.6256], ["Cr", "2a", 0, 0, 0], ["Cr", "4e", 0.25, 0.25, 0], ["Fe", "2c", 0, 0, 0.5]], "relaxed_in": "r²SCAN", "starting_structure": "a calculated one from the Alexandria database"}, "values": {"sites": {"Hf": {"Vzz_1e21_V_per_m2": -3.85, "asymmetry": 0.59, "isotope": "177Hf", "quadrupole_coupling_size_MHz": 314, "highest_NQR_line_MHz": 64.8}, "Cr1": {"Vzz_1e21_V_per_m2": -0.87, "asymmetry": 0.16, "Vzz_axis": "at 32° to its shortest bond (to Cr)", "isotope": "53Cr", "quadrupole_coupling_size_MHz": 3.16, "highest_NQR_line_MHz": 1.59}, "Cr2": {"Vzz_1e21_V_per_m2": -2.08, "asymmetry": 0.55, "Vzz_axis": "at 60° to its shortest bond (to Cr)", "isotope": "53Cr", "quadrupole_coupling_size_MHz": 7.54, "highest_NQR_line_MHz": 3.96}, "Fe": {"Vzz_1e21_V_per_m2": -4.99, "asymmetry": 0.85}}}, "ground_state": {"method": "r²SCAN", "program": "dft", "energy_above_hull_meV_per_atom": 105, "magnetic_order": "ferrimagnetic"}, "notes_on_the_results": {"notes": ["By Löwdin's projections, Cr1's d orbitals hold 5.13 electrons, and dxy + dx²−y² − (dxz + dyz)/2 − dz² is −0.14, with z along the axis of Vzz; Cr2's d orbitals hold 5.20 electrons, and dxy + dx²−y² − (dxz + dyz)/2 − dz² is −0.01, with z along the axis of Vzz. These counts move charge from anions to cations, so they compare only between sites with like neighbours, and to about 0.03 electron. A positive imbalance makes Vzz more positive, but uneven p orbitals, which aren't counted, often outweigh it.", "At Hf and Fe, a coarser mesh of k-points may change the gradient by up to a quarter, or by 0.04 × 10²¹ V/m² where it is small.", "Where the asymmetry is near 1, Vzz's sign and axis say little.", "The remaining notes are on the crystal's structure and ground state.", "The crystal's relaxation began in space group R-3m with 6 atoms in the primitive cell, and didn't keep that symmetry."]}, "run_times": {"this_property": ["r²SCAN single point with electric field gradients, 2 runs (6 atoms, spin-polarised): 89 s (2,028 k-points) and 2.5 min (4,352 k-points) on 16 vCPUs (AMD EPYC).", "r²SCAN single point (6 atoms, 10×10×10 k-mesh, spin-polarised): 56 s on 16 vCPUs (AMD EPYC).", "Together these used 78 vCPU-minutes."]}}